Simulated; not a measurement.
{"formula": "SrLa2P", "space_group": "R3m", "property": "a calculation that gave no result", "of": {"calculation": "magnetocrystalline anisotropy", "settings": {"functional": "r2SCAN", "self-consistent": false}}, "method": {"name": "magnetocrystalline anisotropy, for the crystal as relaxed in r²SCAN+rVV10", "program": "dft"}, "notes": ["The remaining notes are on the crystal's structure and ground state.", "r²SCAN+rVV10 can give a metal moments that are too large, or that the real one lacks, and can choose the wrong order."], "structure": {"cell": {"a": 4.165, "c": 31.12}, "sites": [["Sr", "3a", 0, 0, 0], ["La", "3a", 0, 0, 0.2191], ["La", "3a", 0, 0, 0.4463], ["P", "3a", 0, 0, 0.8325]], "relaxed_in": "r²SCAN+rVV10", "starting_structure": "a calculated one from the Alexandria database"}, "ground_state": {"method": "r²SCAN+rVV10", "program": "dft", "energy_above_hull_meV_per_atom": 55, "magnetic_order": "ferromagnetic"}, "notes_on_the_results": {"notes": ["The anisotropy is not settled, since the spins' response to spin–orbit coupling could not be solved."]}, "run_times": {"this_calculation": ["r²SCAN single point with force-theorem magnetic anisotropy, stopped by an error (4 atoms, 392 k-points, spin-polarised): 46 s on 16 vCPUs (Intel Xeon)."]}}